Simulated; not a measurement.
{"formula": "Ba3SrBiO6", "space_group": "R-3", "property": "large polarons", "method": {"name": "r²SCAN, by Fröhlich's model and Feynman's solution of it, from the band masses, the Born charges and the vibrations at Γ", "program": "dft", "known_error": "In our tests on six simple semiconductors and halides, the electrons' coupling lay within 20% of the value that follows from measurements in five (listed by Devreese, arXiv:cond-mat/0004497) and was half of it in CuCl (whose measured phonon we took from memory), and holes, edges of d or f bands and compounds of Pb, Bi or Po weren't tested."}, "notes": ["Spin–orbit coupling is left out. Where an edge is made of the levels of Bi, other than s levels, it can change that carrier's mass severalfold, and the other values change with the mass.", "Masses are in electron masses, at the polar phonons' energy from each band edge, and α is the Fröhlich coupling. The model leaves out short-range forces, which can trap a carrier whatever its α.", "Here k is in the reciprocal vectors of the cell that is given."], "caution": "Some of these results are doubtful; see the notes after them.", "structure": {"cell": {"a": 10.605, "c": 12.554}, "sites": [["Ba", "18f", 0.0043, 0.3608, 0.2489], ["Sr", "6c", 0, 0, 0.2524], ["Bi", "3a", 0, 0, 0], ["Bi", "3b", 0, 0, 0.5], ["O", "18f", 0.0183, 0.1858, 0.3837], ["O", "18f", 0.0273, 0.8525, 0.899]], "relaxed_in": "r²SCAN", "starting_structure": "a guess, made by putting other elements into another crystal's structure, and relaxing or resizing it with learned potentials"}, "values": {"electron_frohlich_coupling": 3.55, "electron_polaron_binding_meV": 179, "electron_polaron_mass_m_e": 2.6, "hole_frohlich_coupling": 6.42, "hole_polaron_binding_meV": null, "hole_polaron_mass_m_e": null, "mean_longitudinal_polar_phonon_meV": 48}, "ground_state": {"method": "r²SCAN", "program": "dft", "energy_above_hull_meV_per_atom": 7, "magnetic_order": "none"}, "notes_on_the_results": {"notes": ["ε∞ is 4.37 and ε₀ is 25.5, and 1/ε∞ − 1/ε₀, as a mean over directions, is 0.189. The longitudinal polar modes that screen most lie between 22 and 62 meV.", "Electrons, at Γ: the conductivity mass is 1.2, and α uses ⟨√m⟩² = 1.2. Summed over the polar modes, α is 3.55, and with a mean phonon of 48 meV the length √(ħ/2mω) is 8.2 Å. The polaron is bound by 179 meV, and its mass is 2.6.", "Holes, at the zone-boundary point k = (0, 1, 0.5): the conductivity mass is 3.8, and α uses ⟨√m⟩² = 3.9. Summed over the polar modes, α is 6.42, and with a mean phonon of 48 meV the length √(ħ/2mω) is 4.5 Å. The polaron is bound by 349 meV, and its mass is 35. The polaron's binding and mass count as no value, since so strongly coupled a carrier may well trap itself and hop, which a large polaron's model doesn't describe.", "With so narrow a calculated gap, ε∞ and a light band's mass can be far off, and the polarons' values with them.", "The remaining notes are on the crystal's structure and ground state.", "At its size, the gap in r²SCAN is typically 20 to 40% too narrow, by our tests, and can be under half the real one."]}, "run_times": {"this_property": ["r²SCAN DFPT Γ-point phonons, permittivity and Born charges with their ground state (22 atoms, 54 k-points, further k-points of its own for the field's response): 72 s on 16 vCPUs (Intel Xeon).", "r²SCAN single point with band energies, 2 runs (22 atoms, 54 k-points, bands at 77 k-points): 13 to 19 s each on 16 vCPUs.", "Together these used 28 vCPU-minutes."]}}